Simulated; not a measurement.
{"formula": "ScSnF7", "space_group": "P2_1", "property": "refractive index and optical absorption", "method": {"name": "r²SCAN by independent particles, moved to HSE06's gap, without excitons, local fields, phonons or spin–orbit coupling", "program": "dft", "known_error": "In our tests on 54 crystals with direct gaps over 1.2 eV, it missed the refractive index measured below the gap by 3% on average, while Abbe numbers were about a quarter too high, and absorption near the edge was often only half the measured."}, "notes": ["The onsets rest on HSE06's gap, which is too narrow in such halides, and leave out excitons, which lower a real edge and so take back part of that error. In our tests on five, that gap lay from 1.5 eV under the measured edge of absorption to 0.3 above it.", "The remaining notes are on the crystal's structure and ground state.", "The gap of a halide in r²SCAN is typically 25 to 35% too narrow, by our tests."], "structure": {"cell": {"a": 5.666, "b": 5.449, "c": 7.939, "beta": 104.25}, "sites": [["Sc", "2a", 0.1457, 0, 0.1868], ["Sn", "2a", 0.3229, -0.0012, 0.7289], ["F", "2a", 0.0205, 0.2567, 1.0009], ["F", "2a", 0.0421, 0.7745, 0.7009], ["F", "2a", 0.1199, 0.2972, 0.7126], ["F", "2a", 0.2743, 0.9902, 0.4772], ["F", "2a", 0.3831, 0.9777, 0.9811], ["F", "2a", 0.3828, 0.7041, 0.2529], ["F", "2a", 0.4529, 0.2168, 0.2626]], "relaxed_in": "r²SCAN", "starting_structure": "a guess, made by putting other elements into another crystal's structure, and relaxing or resizing it with learned potentials"}, "values": {"refractive_index_at_long_wavelengths": 1.5, "electronic_permittivity": 2.24, "refractive_index_at_589_nm": 1.51, "refractive_index_at_589_nm_by_polarisation": {"at 10° from a": 1.49, "along b": 1.51, "at 24° from c": 1.52}, "birefringence_at_long_wavelengths": 0.02, "birefringence_at_589_nm": 0.021, "abbe_number": 74, "onset_of_direct_absorption_at_1_per_μm_eV": 7.63, "onset_above_band_gap_eV": 0.2, "onset_of_direct_absorption_at_10_per_μm_eV": 7.86, "direct_absorption_at_589_nm_per_μm": 0, "efficiency_of_an_ideal_solar_cell_0.5_μm_thick_by_direct_absorption_percent": 0.0}, "ground_state": {"method": "r²SCAN", "program": "dft", "energy_above_hull_meV_per_atom": 5, "magnetic_order": "none"}, "notes_on_the_results": {"notes": ["Every transition is moved up by 1.47 eV, which makes the least direct gap 7.43 eV, as in HSE06. That is also its band gap.", "The transition across r²SCAN's least direct gap, at Γ, is weak: its Kane energy 2|p|²/m is 0.08 eV, as a mean over polarisations. The first transition at that point whose mean Kane energy is 1 eV or more lies 0.85 eV higher.", "Some polarisation reaches 1 per μm at 7.61 eV, and at 7.84 eV all of them do, a spread of 0.23 eV. The first polarisation lies at 32° from c and the last at 46° from c, 78° apart.", "Up to 14 eV, the mean ε₂, smoothed, has peaks of 3.0 at 11.5 eV and 1.1 at 13.0 eV.", "The remaining notes are on the crystal's structure and ground state.", "The crystal lies 5 meV per atom above another structure of this formula, one built by analogy with a form of SmSnF₇, in space group P2_1/c."]}, "run_times": {"this_property": ["HSE06 single point with band energies (18 atoms, 24 k-points, bands at 4 k-points): 27 s on 16 vCPUs (AMD EPYC).", "r²SCAN single point with independent-particle optics, 2 runs (18 atoms, 72 k-points): 37 s (1 k-point for the optics, 47 empty bands) and 6.5 min (66 empty bands) on 4 vCPUs (AMD EPYC).", "Together these used 35 vCPU-minutes."]}}